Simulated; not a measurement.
{"formula": "Ti4RhIr2", "space_group": "R-3m", "property": "relaxed structure and formation energy", "method": {"name": "r²SCAN", "program": "dft", "known_error": "On alloys and other crystals with few anions or none in our tests, it missed measured formation enthalpies by 0.05 eV per atom and volumes by 1.5% on average. Its competing phases and elements may have used any of our builds. Put on one zero, their energies agreed within 0.13 meV per atom in nine of ten, but about one magnetic run in fifty ended in another state."}, "notes": ["A learned potential took the relaxation's first steps, and DFT finished it. No distortion of lower symmetry was looked for, except any that an order of spins or orbitals brings, so the crystal may be unstable against one.", "The values with spin–orbit coupling rest on a further run, with no atom moved. All the others leave it out.", "The hull is built from a list of measured and predicted phases of these elements, in the same method. Most of those were relaxed by a learned potential and then loosely by DFT, which in a few left the potential's cell as it was.", "In our tests the cohesive energies of 22 transition metals missed by 0.4 eV per atom on average, and a compound carries its elements' errors in proportion.", "The states at the Fermi level are averaged over about 0.1 eV.", "A label such as Ti1 counts that element's sites, in the structure's order.", "The formation energy is relative to ω-Ti (lower in r²SCAN than its usual form), fcc Rh and fcc Ir.", "Our list of phases has no other structure of this formula, so none was compared."], "values": {"formation_energy_eV_per_atom": -0.807, "energy_above_hull_meV_per_atom": 39, "cohesive_energy_eV_per_atom": 6.3, "band_gap_eV": 0.0, "states_at_fermi_level_per_eV_per_atom": 0.54, "unenhanced_sommerfeld_coefficient_mJ_per_K2_per_mol_of_atoms": 1.28, "density_g_per_cm3": 9.94, "volume_Å3_per_atom": 16.19, "magnetic_order": "none", "formation_energy_with_spin_orbit_eV_per_atom": -0.808, "band_gap_with_spin_orbit_eV": 0.0, "states_at_fermi_level_with_spin_orbit_per_eV_per_atom": 0.56, "dimensions_of_bonding": 3, "is_polar": false, "nearest_neighbours_Å": {"Ti–Ir": 2.57, "Ti–Rh": 2.69}, "neighbours": {"Ti1": "4 Ir (1 at 2.57 and 3 at 2.70 Å), 1 Rh at 2.72 Å and 6 Ti (3 at 2.94 and 3 at 3.03 Å)", "Ti2": "4 Ir (3 at 2.60 and 1 at 2.70 Å), 3 Rh at 2.69 Å and 6 Ti (3 at 3.03 and 3 at 3.20 Å)", "Rh": "8 Ti (6 at 2.69 and 2 at 2.72 Å) and 6 Ir at 3.02 Å", "Ir": "8 Ti (1 at 2.57, 3 at 2.60 and 4 at 2.70 Å) and 3 Rh at 3.02 Å"}, "lowest_mixture_of_other_formulas": [{"formula": "Ti2RhIr", "space_group": "Cmcm", "share_of_atoms": 0.571, "formation_energy_eV_per_atom": -0.895, "structure_is_by_analogy": true}, {"formula": "Ti2Ir", "space_group": "I4/mmm", "share_of_atoms": 0.429, "formation_energy_eV_per_atom": -0.781, "structure_is_by_analogy": true}], "energy_above_that_mixture_meV_per_atom": 39}, "structure": {"cell": {"a": 4.327, "c": 20.97}, "sites": [["Ti", "6c", 0, 0, 0.1297], ["Ti", "6c", 0, 0, 0.3809], ["Rh", "3a", 0, 0, 0], ["Ir", "6c", 0, 0, 0.2522]], "relaxed_in": "r²SCAN", "before_relaxation": {"source": "a calculated one from the Alexandria database", "space_group": "R-3m", "cell": {"a": 4.349, "c": 21.061}, "sites": [["Ti", "6c", 0, 0, 0.1301], ["Ti", "6c", 0, 0, 0.3814], ["Rh", "3a", 0, 0, 0], ["Ir", "6c", 0, 0, 0.2523]]}}, "notes_on_the_results": {"notes": ["No lower state came from starting with parallel or opposed spins."]}, "run_times": {"relaxation_and_ground_state": ["The learned potential PET-MAD, first guess at the structure, which DFT may not use (7 atoms): 14 s on 4 vCPUs (AMD EPYC).", "r²SCAN single point, 9 runs: from 7 s (7 atoms, 256 k-points, light settings) to 28 s (14 atoms, 128 k-points, spin-polarised, light settings) on 4 vCPUs (AMD EPYC), summing to 2.1 min.", "r²SCAN single point, 2 runs (14 atoms, 128 k-points, spin-polarised, light settings): 12 to 13 s each on 16 vCPUs (AMD EPYC).", "r²SCAN relaxation (7 atoms, 392 k-points, 5 steps): 14 s on 4 vCPUs (AMD EPYC).", "r²SCAN single point with band energies (7 atoms, 500 k-points, bands at 213 k-points): 18 s on 4 vCPUs (AMD EPYC).", "r²SCAN single point with density of states (7 atoms, 196 k-points, 1,568-point k-mesh for the density of states): 13 s on 4 vCPUs (AMD EPYC).", "r²SCAN+SOC single point with density of states (7 atoms, 196 k-points, 1,568-point k-mesh for the density of states): 17 s on 16 vCPUs (AMD EPYC).", "Together these used 24 vCPU-minutes."]}}